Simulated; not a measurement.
{"formula": "Tl5Pu3O12", "space_group": "P-62m", "property": "band gap", "method": {"name": "HSE06, without phonons or spin–orbit coupling", "program": "dft"}, "notes": ["HSE06 exaggerates a metal's splitting of the spins, and can make a half-metal of one that really has no such gap, or no moments.", "The calculation keeps the crystal's symmetry, so it could miss a gap that needs orbitals or charges to order, or atoms to pair.", "The remaining notes are on the crystal's structure and ground state.", "A partly filled 5f shell has several states in r²SCAN, and a calculation can end in one that is up to 0.1 eV per atom above the lowest, with another gap and another ranking of the magnetic orders.", "r²SCAN can give a metal moments that are too large, or that the real one lacks, and can choose the wrong order."], "caution": "Some of these results are doubtful; see the notes after them.", "values": {"band_gap_eV": 0.0, "gap_of_one_spin_eV": 3.1}, "structure": {"cell": {"a": 11.071, "c": 3.459}, "sites": [["Tl", "2c", "1/3", "2/3", 0], ["Tl", "3f", 0.2788, 0, 0], ["Pu", "3g", 0.6583, 0, 0.5], ["O", "3f", 0.5395, 0, 0], ["O", "3f", 0.7772, 0, 0], ["O", "6k", 0.1939, 0.7592, 0.5]], "relaxed_in": "r²SCAN", "starting_structure": "a calculated one from the Alexandria database"}, "ground_state": {"method": "r²SCAN", "program": "dft", "energy_above_hull_meV_per_atom": 115, "band_gap_eV": 0.0, "band_gap_with_spin_orbit_eV": 0.0, "magnetic_order": "ferromagnetic", "kind_of_order_is_decided_in_this_method": false}, "notes_on_the_results": {"notes": ["It is a half-metal in HSE06: the minority spin has a gap of 3.10 eV, with the Fermi level about 1.4 eV above the gap's lower edge.", "HSE06's state is the lower of two that were found with the d or f orbitals filled differently, by 31 meV per atom.", "In r²SCAN it is a half-metal too.", "The remaining notes are on the crystal's structure and ground state.", "The ground state's moments on plutonium are the spins alone, without the orbital moments that spin–orbit coupling brings. The real moments on plutonium, and their order, may be quite different, or they may vanish.", "The magnetic order is undecided, since the lowest states are too close to rank with confidence.", "r²SCAN puts the filled 5f levels of plutonium too high and the empty ones too low, which can close a gap, and then makes its magnetic order unreliable. Such salts are usually insulators, so the real crystal may well have a gap."], "on_the_method": {"known_error": "In our tests HSE06 and r²SCAN disagreed on which magnets are half-metals, as on Co₂MnSi and Co₂FeSi, and we have no test of one spin's gap against measurement."}}, "run_times": {"this_property": ["HSE06 single point with band energies (20 atoms, 72 k-points, bands at 8 k-points, spin-polarised): 15 min on 16 vCPUs (Intel Xeon).", "HSE06 single point with band energies, 3 runs (20 atoms, 72 k-points, bands at 8 k-points, spin-polarised): 7.8 to 9.7 min each on 32 vCPUs (Intel Xeon), summing to 26 min.", "PBEsol+U single point, 6 runs (20 atoms, 20 k-points, spin-polarised): 36 s to 8.8 min each on 4 vCPUs (Intel Xeon), summing to 18 min.", "PBEsol+U search for the lowest filling of the orbitals (20 atoms, 20 k-points, spin-polarised, light settings): 4.8 min on 4 vCPUs (Intel Xeon).", "Together these used 20 vCPU-hours."]}}